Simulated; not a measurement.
{"formula": "Sr3YS4", "space_group": "Cmmm", "property": "Bader charges", "method": {"name": "r²SCAN+rVV10, with Bader's analysis of the density", "program": "our DFT code", "known_error": "In our tests on over 100 crystals, our DFT code's and VASP's mean charges of an element differed by 0.01 e in the median, and by about 0.3 e at most, in perchlorates, where our DFT code's match a calculation with all the electrons."}, "notes": ["A Bader charge is not an oxidation state: in a salt it's usually smaller, and in an alloy it also counts how the atoms share the space.", "Our own script averages the atoms' charges, and gives any maximum of the density on a bond between two like atoms of a non-metal or metalloid to those atoms.", "Electrons between the atoms, as in an electride, count as an atom's unless the density has a maximum there."], "values": {"mean_charges_e": {"Sr": 1.45, "Y": 1.9, "S": -1.57}, "mean_basin_volumes_Å3": {"Sr": 18.5, "Y": 15.9, "S": 32.5}}, "structure": {"cell": {"a": 8.324, "b": 11.719, "c": 4.127}, "sites": [["Sr", "2a", 0, 0, 0], ["Sr", "4f", 0.25, 0.25, 0.5], ["Y", "2b", 0.5, 0, 0], ["S", "4h", 0.2659, 0, 0.5], ["S", "4i", 0, 0.2597, 0]], "relaxed_in": "r²SCAN+rVV10", "starting_structure": "a calculated one from the Alexandria database"}, "ground_state": {"method": "r²SCAN+rVV10", "program": "our DFT code", "energy_above_hull_meV_per_atom": 36, "magnetic_order": "none"}, "run_times": {"this_property": ["Our DFT code, r²SCAN+rVV10 single point with Bader charges (8 atoms, 432 k-points): 19 s on 4 vCPUs (AMD EPYC)."]}}